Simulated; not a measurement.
{"formula": "C4H3KN2O2S", "space_group": "P2/c", "property": "spin–orbit splittings at the band edges", "method": {"name": "r²SCAN with spin–orbit coupling", "program": "dft", "known_error": "In our tests on 11 semiconductors with no atom heavier than tellurium, r²SCAN's split-off energies were typically 5% under the measured ones (in Carrier and Wei, arXiv:cond-mat/0403409), while its gaps are usually too narrow, and its spin splittings have had only one test against measurement (Sakano et al., arXiv:1205.3005)."}, "notes": ["The bands, and so the gap, were made self-consistent with spin–orbit coupling, with no atom moved.", "The crystal has an inversion, which with time reversal keeps every level twofold, so no band's spins are split.", "The remaining notes are on the crystal's structure and ground state.", "The gap in r²SCAN+rVV10 is typically 20 to 30% too narrow, by our tests."], "structure": {"cell": {"a": 11.184, "b": 3.77, "c": 14.458, "beta": 97.35}, "sites": [["K", "2e", 0, 0.0691, 0.25], ["K", "2f", 0.5, 0.6206, 0.25], ["C", "4g", 0.1452, 0.4379, 0.4237], ["C", "4g", 0.247, 0.3962, 0.3778], ["C", "4g", 0.2504, 0.1456, 0.5599], ["C", "4g", 0.3505, 0.2278, 0.4216], ["O", "4g", 0.0473, 0.4202, 0.889], ["O", "4g", 0.4462, 0.1712, 0.3863], ["N", "4g", 0.1521, 0.3049, 0.5143], ["N", "4g", 0.3468, 0.1139, 0.513], ["H", "4g", 0.0783, 0.3427, 0.5496], ["H", "4g", 0.2457, 0.5027, 0.3082], ["H", "4g", 0.4232, -0.0058, 0.5475], ["S", "4g", 0.2541, -0.0117, 0.6693]], "relaxed_in": "r²SCAN+rVV10", "starting_structure": "a measured one from the Crystallography Open Database"}, "values": {"r²SCAN_gap_without_the_coupling_eV": 3.4, "r²SCAN_gap_with_the_coupling_eV": 3.4, "valence_top_at": "Γ", "conduction_bottom_at": "Γ", "valence_spin_splitting_meV": 0, "valence_spin_splitting_coefficient_α_eV_Å": 0, "conduction_spin_splitting_meV": 0, "conduction_spin_splitting_coefficient_α_eV_Å": 0}, "ground_state": {"method": "r²SCAN+rVV10", "program": "dft", "energy_above_hull_meV_per_atom": 85, "magnetic_order": "none"}, "notes_on_the_results": {"notes": ["Without the coupling, neither edge is a threefold level that lies clear of the other bands, so no split-off energy is given."]}, "run_times": {"this_property": ["r²SCAN single point, 2 runs (52 atoms): 10 s (18 k-points) and 15 s (72 k-points) on 16 vCPUs (AMD EPYC).", "r²SCAN single point with band energies, 2 runs (52 atoms, 18 k-points): 12 s (bands at 5 k-points) and 19 s (bands at 48 k-points) on 16 vCPUs (AMD EPYC).", "r²SCAN+SOC single point with band energies (52 atoms, 18 k-points, with a search for the band edges over many further k-points): 29 s on 16 vCPUs (AMD EPYC).", "Together these used 23 vCPU-minutes."]}}